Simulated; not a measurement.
{"formula": "VCr2C", "space_group": "Cmcm", "property": "Bader charges", "method": {"name": "r²SCAN, with Bader's analysis of the density", "program": "our DFT code", "known_error": "In our tests on over 100 crystals, our DFT code's and VASP's mean charges of an element differed by 0.01 e in the median, and by about 0.3 e at most, in perchlorates, where our DFT code's match a calculation with all the electrons."}, "notes": ["A Bader charge is not an oxidation state: in a salt it's usually smaller, and in an alloy it also counts how the atoms share the space.", "Our own script averages the atoms' charges, and gives any maximum of the density on a bond between two like atoms of a non-metal or metalloid to those atoms.", "Electrons between the atoms, as in an electride, count as an atom's unless the density has a maximum there.", "The remaining notes are on the crystal's structure and ground state.", "r²SCAN puts the magnetic metals Cr, Fe and Co too low in energy beside many of their compounds, so one that has been made can seem unstable, most of all where that element is among its competing phases."], "structure": {"cell": {"a": 2.883, "b": 8.332, "c": 6.569}, "sites": [["V", "4c", 0, 0.0552, 0.25], ["Cr", "8f", 0, 0.3499, 0.0568], ["C", "4c", 0, 0.7604, 0.25]], "relaxed_in": "r²SCAN", "starting_structure": "a calculated one from the Alexandria database"}, "values": {"mean_charges_e": {"V": 0.95, "Cr": 0.35, "C": -1.64}, "mean_basin_volumes_Å3": {"V": 9.6, "Cr": 10.2, "C": 9.5}}, "ground_state": {"method": "r²SCAN", "program": "our DFT code", "energy_above_hull_meV_per_atom": 199, "magnetic_order": "none"}, "run_times": {"this_property": ["Our DFT code, r²SCAN single point with Bader charges (8 atoms, 1,080 k-points): 28 s on 4 vCPUs (AMD EPYC)."]}}